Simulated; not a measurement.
{"formula": "Mg2HfO4", "space_group": "C2/m", "property": "point defect", "of": {"defect": "interstitial Mg"}, "method": {"name": "HSE06 supercell at one k-point, with the atoms held where r²SCAN left them after a search in PBEsol, and corrected for its size", "program": "VASP 6.6.1, with our DFT code for the band gap and the permittivities, and pydefect 0.10.1 for the correction"}, "notes": ["Charges from +2 to −2 were calculated, in a supercell of 63 atoms whose images lie 9.8 Å apart. There, at one mean-value k-point, away from Γ, VASP relaxed eleven defect structures with PBEsol, and then, with r²SCAN, the best at each charge that the defect held. A relaxation stops, often at its first step in the second functional, once it is predicted to gain under 4 meV more in the first or 8 meV in the second, and that gain is counted. One that runs out of steps may have up to 50 meV left. The size correction (after Kumagai and Oba) uses a static permittivity of 5.6 to 19.1 by axis.", "VASP then ran HSE06 on three of the defect's structures and on the perfect cell, with the atoms held. Those are the states that were stable in r²SCAN or might become so, and the hybrid hasn't tested any other charge. The valence-band top is the perfect cell's highest level, moved by r²SCAN's step from its k-point to the true top, and the gap of 5.5 eV is HSE06's by our DFT code. These values leave out spin–orbit coupling, which hardly changes the ground state's gap.", "Only its likeliest places were calculated, so a lower one may have been missed. Only the nearest neighbours are listed, so longer bonds may be left out.", "The remaining notes are on the crystal's structure and ground state.", "The gap in r²SCAN is typically 20 to 30% too narrow, by our tests."], "caution": "Some of these results are doubtful; see the notes after them.", "structure": {"cell": {"a": 10.979, "b": 3.302, "c": 5.133, "beta": 106.39}, "sites": [["Mg", "4i", 0.3538, 0, 0.4777], ["Hf", "2a", 0, 0, 0], ["O", "4i", 0.1628, 0, 0.3217], ["O", "4i", 0.4478, 0, 0.2057]], "relaxed_in": "r²SCAN", "starting_structure": "a calculated one from the Alexandria database"}, "values": {"host_band_gap_eV": 5.49, "stable_charges": null, "transition_levels": [{"charges": "+2/0", "above_valence_band_eV": null, "below_conduction_band_eV": null}]}, "ground_state": {"method": "r²SCAN", "program": "our DFT code", "energy_above_hull_meV_per_atom": 90, "magnetic_order": "none"}, "notes_on_the_results": {"notes": ["As the Fermi level rises through the gap, the defect's charge seems to go from +2 to 0. (+2/0) isn't settled: at a charge of +1, the study in r²SCAN, with self-interaction taken out, traps its electron, and the hybrid binds it less than that study does, and by under 0.6 eV if at all, on a structure from that study. Whatever that state's energy, the charges +2 and 0 cross 4.99 eV above the valence-band top and 0.50 eV below the conduction-band bottom. The charge of 0 may not be stable at all, since the state at a charge of +1 may lie lower. No negative state was found to be stable in the gap.", "Counting from the valence-band top, the study from r²SCAN's energies, in the same gap, has (+2/+1) at 4.58 eV; (+1/0) unsettled at 5.42 eV. That study's energy at a charge of +1 isn't plain r²SCAN's, whose self-interaction tends to spread a carrier. The trapped electron's energy is taken from its orbital, as calculated in the same structure without that carrier.", "At a charge of +2, it has 6 O at 2.03 to 2.42 Å. At a charge of 0, it has 4 O at 1.96 to 2.28 Å.", "With self-interaction taken out, the study in r²SCAN traps an electron 0.91 eV from the conduction-band bottom, at a charge of +1. Methods can differ by half an eV or more on such a carrier, even on one structure.", "These further numbers aren't settled. A state at a charge of +1 isn't counted, since a carrier is bound less than in r²SCAN with its self-interaction taken out. If it is counted, then by HSE06's own states, at +2, +1 and 0, the metastable (+2/+1) lies 0.22 eV below the conduction-band bottom.", "HSE06 often makes so wide a gap too narrow, by a few tenths of an eV or, in the widest, by over 2 eV, so levels may lie further from one edge or both than is given, and one just inside the true gap may be missed."], "on_the_method": {"known_error": "This sort of defect wasn't checked systematically, but donors' levels deeper than 0.1 eV were 0.3 eV from measured ones on average, and anion vacancies' 0.5 eV."}}, "run_times": {"this_property": ["Our DFT code, r²SCAN single point (7 atoms, 120 k-points): 6 s on 4 vCPUs (AMD EPYC).", "Our DFT code, HSE06 single point with band energies (7 atoms, 72 k-points, bands at 1 k-point): 24 s on 16 vCPUs (AMD EPYC).", "Our DFT code, r²SCAN single point with band energies (7 atoms, 225 k-points, bands at 4 k-points): 8 s on 4 vCPUs (AMD EPYC).", "Our DFT code, r²SCAN DFPT Γ-point phonons, permittivity and Born charges with their ground state (7 atoms, 120 k-points, further k-points of its own for the field's response): 14 s on 16 vCPUs (AMD EPYC).", "pydefect, finite-size charge corrections, 23 runs: 2 to 5 s each on 4 vCPUs (AMD EPYC), summing to 69 s.", "Its runs, timed or not, include those on the perfect crystal, and the semilocal search for the defect's structures."]}}